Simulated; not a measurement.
{"formula": "Cu3Ag", "space_group": "C2/m", "property": "relaxed structure and formation energy", "method": {"name": "r²SCAN", "program": "dft", "known_error": "On alloys and other crystals with few anions or none in our tests, it missed measured formation enthalpies by 0.05 eV per atom and volumes by 1.5% on average. Its competing phases and elements may have used any of our builds. Put on one zero, their energies agreed within 0.13 meV per atom in nine of ten, but about one magnetic run in fifty ended in another state."}, "notes": ["A learned potential took the relaxation's first steps, and DFT finished it. No distortion of lower symmetry was looked for, except any that an order of spins or orbitals brings, so the crystal may be unstable against one.", "The hull is built from a list of measured and predicted phases of these elements, in the same method. Most of those were relaxed by a learned potential and then loosely by DFT, which in a few left the potential's cell as it was.", "In our tests the cohesive energies of 22 transition metals missed by 0.4 eV per atom on average, and a compound carries its elements' errors in proportion.", "The states at the Fermi level are averaged over about 0.1 eV.", "A label such as Cu1 counts that element's sites, in the structure's order.", "The formation energy is relative to fcc Cu and fcc Ag."], "values": {"formation_energy_eV_per_atom": 0.088, "energy_above_hull_meV_per_atom": 88, "cohesive_energy_eV_per_atom": 3.55, "band_gap_eV": 0.0, "states_at_fermi_level_per_eV_per_atom": 0.29, "unenhanced_sommerfeld_coefficient_mJ_per_K2_per_mol_of_atoms": 0.69, "density_g_per_cm3": 9.57, "volume_Å3_per_atom": 12.96, "magnetic_order": "none", "dimensions_of_bonding": 3, "is_polar": false, "nearest_neighbours_Å": {"Cu–Cu": 2.48, "Cu–Ag": 2.65}, "neighbours": {"Cu1": "10 Cu at 2.48 to 2.87 Å and 2 Ag at 2.67 Å [cuboctahedron]", "Cu2": "8 Cu at 2.48 to 2.87 Å and 4 Ag (2 at 2.71 and 2 at 2.73 Å) [cuboctahedron]", "Cu3": "9 Cu at 2.50 to 2.71 Å and 3 Ag (1 at 2.65 and 2 at 2.67 Å) [cuboctahedron]", "Ag": "9 Cu at 2.65 to 2.73 Å and 3 Ag (2 at 2.70 and 1 at 2.77 Å) [cuboctahedron]"}, "lowest_mixture_of_other_formulas": [{"formula": "Cu", "share_of_atoms": 0.75}, {"formula": "Ag", "share_of_atoms": 0.25}], "energy_above_that_mixture_meV_per_atom": 88}, "structure": {"cell": {"a": 10.943, "b": 2.701, "c": 8.903, "beta": 128.02}, "sites": [["Cu", "4i", 0.0657, 0, 0.1763], ["Cu", "4i", 0.2057, 0, 0.5751], ["Cu", "4i", 0.3193, 0, 0.945], ["Ag", "4i", 0.4412, 0, 0.3108]], "relaxed_in": "r²SCAN", "before_relaxation": {"source": "a calculated one from the Open Quantum Materials Database", "space_group": "C2/m", "cell": {"a": 11.461, "b": 2.685, "c": 8.872, "beta": 128.58}, "sites": [["Cu", "4i", 0.0668, 0, 0.1818], ["Cu", "4i", 0.2002, 0, 0.5685], ["Cu", "4i", 0.3209, 0, 0.9409], ["Ag", "4i", 0.4364, 0, 0.3069]]}}, "notes_on_the_results": {"notes": ["Another structure of this formula, one from OQMD in space group P4/nmm, lies 31 meV per atom below the crystal. That structure has a formation energy of 0.058 eV per atom and 12.9 Å³ per atom, and is listed with 8 atoms in its primitive cell. On its own mesh of k-points, that structure's gap is zero in r²SCAN.", "No lower state came from starting with parallel spins."]}, "run_times": {"relaxation_and_ground_state": ["The learned potential PET-MAD, first guess at the structure, which DFT may not use (8 atoms): 10 s on 4 vCPUs (AMD EPYC).", "r²SCAN single point, 4 runs (8 atoms): from 11 s (80 k-points, spin-polarised) to 28 s (320 k-points, spin-polarised, light settings) on 4 vCPUs (AMD EPYC), summing to 76 s.", "r²SCAN single point (8 atoms, 864 k-points): 6 s on 16 vCPUs (AMD EPYC).", "r²SCAN relaxation, 2 runs (8 atoms): 21 s (432 k-points, 8 steps) and 22 s (864 k-points, 7 steps) on 16 vCPUs (AMD EPYC).", "r²SCAN single point with band energies (8 atoms, 450 k-points, bands at 514 k-points): 15 s on 16 vCPUs (AMD EPYC).", "Together these used 23 vCPU-minutes."]}}